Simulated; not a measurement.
{"formula": "CaFeP", "space_group": "P4/nmm", "property": "electric field gradients and quadrupole couplings", "method": {"name": "r²SCAN+rVV10", "program": "dft", "known_error": "In our tests on 74 crystals, none a known magnet or with a U, 83 quadrupole couplings lay typically 10% from the measured ones, but small ones can be far off, and in four salts with nearly degenerate d orbitals Fe's Mössbauer splittings were mostly 1.6 to 3 times too large."}, "notes": ["The gradients are for atoms at rest. Vzz is the tensor's principal value of largest size. A coupling is the size of eQVzz/h, for the isotope's tabulated quadrupole moment Q (Stone, IAEA, INDC(NDS)-0833, 2021).", "The gradients are those of the magnetic state, whose order, uneven filling of the orbitals or slight distortion can give a site a gradient or an asymmetry that the structure's symmetry forbids. Where it makes a site's atoms differ, the largest is given. An NQR line leaves out the hyperfine field of that order, which would split it.", "The remaining notes are on the crystal's structure and ground state.", "r²SCAN puts the magnetic metals Cr, Fe and Co too low in energy beside many of their compounds, so one that has been made can seem unstable, most of all where that element is among its competing phases.", "In square sheets of Fe in tetrahedra, r²SCAN gives moments that are too large, and often a gap. Real crystals with such sheets are mostly metals, with smaller moments or, as in FeSe and LiFeAs, no magnetic order.", "r²SCAN+rVV10 can give a metal moments that are too large, or that the real one lacks, and can choose the wrong order."], "caution": "Some of these results are doubtful; see the notes after them.", "structure": {"origin_choice": 2, "cell": {"a": 3.858, "c": 7.102}, "sites": [["Ca", "2c", 0.25, 0.25, 0.3353], ["Fe", "2a", 0.75, 0.25, 0], ["P", "2c", 0.25, 0.25, 0.784]], "relaxed_in": "r²SCAN+rVV10", "starting_structure": "a calculated one from the Alexandria database"}, "values": {"sites": {"Ca": {"Vzz_1e21_V_per_m2": -0.1, "asymmetry": 0.0, "Vzz_axis": "along c (towards a neighbouring P)", "isotope": "43Ca", "quadrupole_coupling_size_MHz": 0.099, "highest_NQR_line_MHz": 0.021}, "Fe": {"Vzz_1e21_V_per_m2": -0.76, "asymmetry": 0.0}, "P": {"Vzz_1e21_V_per_m2": 2.69, "asymmetry": 0.0}}}, "ground_state": {"method": "r²SCAN+rVV10", "program": "dft", "energy_above_hull_meV_per_atom": 94, "magnetic_order": "ferromagnetic", "kind_of_order_is_decided_in_this_method": false}, "notes_on_the_results": {"notes": ["At Fe and P, a coarser mesh of k-points may change the gradient by up to a quarter, or by 0.04 × 10²¹ V/m² where it is small.", "The remaining notes are on the crystal's structure and ground state.", "The crystal's relaxation moved far from the starting structure.", "The crystal's strongest bonds, judged by their lengths, formed layers before its relaxation, and now form a three-dimensional network.", "The magnetic order is undecided, since the lowest states are too close to rank with confidence."]}, "run_times": {"this_property": ["r²SCAN+rVV10 single point with electric field gradients, 2 runs (6 atoms, spin-polarised): 19 s (1,728 k-points) and 35 s (3,600 k-points) on 16 vCPUs (AMD EPYC)."]}}